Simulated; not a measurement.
{"formula": "Cu2CdSnTe3S", "space_group": "Cm", "property": "point defect", "of": {"defect": "Te vacancy", "site": ["Te", "2a", 0.6062, 0, 0.1873]}, "method": {"name": "r²SCAN+rVV10 supercell at one k-point, searched from several starting structures in PBEsol, corrected for its size, and set against HSE06's band edges", "program": "VASP 6.6.1, with our DFT code for the band edges and the permittivity, and pydefect 0.10.1 for the correction", "known_error": "Seven anion vacancies' levels were 0.6 eV from measured ones on average; formation energies were 0.5 eV off for Schottky and Frenkel pairs, nearly all in halides, and a like calculation of neutral oxygen vacancies was 0.8 eV off."}, "notes": ["The remaining notes are on the crystal's structure and ground state.", "The ground state's two gaps alone don't show whether spin–orbit coupling has inverted the bands.", "r²SCAN+rVV10 puts Cu's and Ag's filled d levels too high, so such a compound's gap is typically 0.6 to 1.1 eV too narrow, and can close."], "caution": "Some of these results are doubtful; see the notes after them.", "values": {"host_band_gap_eV": 0.73, "stable_charges": [0], "further_charges_may_be_stable": true, "transition_levels": [], "formation_energy_with_fermi_level_at_valence_band_top_eV": {"0": 1.35}, "formation_energy_with_fermi_level_in_mid_gap_eV": 1.35, "growth_for_these_energies": {"favours_the_defect": "most", "chemical_potentials_from_elements_at_0_K_eV": {"Te": -0.22}, "in_equilibrium_with": ["the phases into which the crystal would decompose, in its place", "elemental Cu", "solid SnTe from the Materials Project", "solid Cu₅Sn₂Te₇ from the Materials Project"]}, "opposite_growth": {"chemical_potentials_from_elements_at_0_K_eV": {"Te": -0.07}, "in_equilibrium_with": ["the phases into which the crystal would decompose, in its place", "solid SnTe from the Materials Project", "solid Sn₄Te₅ (structure by analogy)"], "adds_to_formation_energy_eV": 0.15}}, "structure": {"cell": {"a": 8.544, "b": 8.569, "c": 7.3, "beta": 125.2}, "sites": [["Cu", "4b", 0, 0.2241, 0], ["Cd", "2a", 0.4687, 0, 0.4588], ["Sn", "2a", 0.0053, 0, 0.4693], ["Te", "2a", 0.6062, 0, 0.1873], ["Te", "4b", 0.1336, 0.25, 0.763], ["S", "2a", 0.101, 0, 0.2046]], "relaxed_in": "r²SCAN+rVV10", "starting_structure": "a calculated one from the Open Quantum Materials Database"}, "ground_state": {"method": "r²SCAN+rVV10", "program": "our DFT code", "energy_above_hull_meV_per_atom": 32, "magnetic_order": "none"}, "notes_on_the_results": {"notes": ["Charges from +2 to 0 were calculated, in a supercell of 48 atoms whose images lie 11.3 Å apart. There, at one mean-value k-point, away from Γ, VASP relaxed seven defect structures with PBEsol, and then, with r²SCAN+rVV10, the best at each charge that the defect held. A relaxation stops, often at its first step in the second functional, once it is predicted to gain under 4 meV more in the first or 8 meV in the second, and that gain is counted. One that runs out of steps may have up to 50 meV left. The size correction (after Kumagai and Oba) uses a static permittivity of 12.5 to 14.3 by axis, from our DFT code's perturbation theory with r²SCAN. That functional gives this crystal a direct gap of only 0.22 eV, so the permittivity is a rough one, from a coarse k-mesh that avoids the points of high symmetry. Of two sites it is on the one that is lowest at a charge of +2, by 0.05 eV in PBEsol. Its other charges were started only there, and on another site its levels may differ.", "Aligned by the mean electrostatic potential, HSE06's valence-band top lies 0.44 eV below r²SCAN+rVV10's, and its conduction-band bottom 0.11 eV above r²SCAN+rVV10's, whose gap is 0.18 eV with the supercell's settings. These values leave out spin–orbit coupling, which narrows the ground state's gap by 0.08 eV. Unless it is said below, a deep level stays put while those edges move, so its depth changes by that edge's shift.", "The defect is neutral at every Fermi level, with no level in the gap.", "At a charge of 0, its 2 nearest Cu (at first 2.62 Å away) move about 0.6 Å outwards, its nearest Sn (at first 2.79 Å away) moves about 0.65 Å inwards, and its nearest Cd (at first 2.83 Å away) moves about 0.55 Å outwards.", "These energies put the crystal 32 meV per atom above its competing phases of other formulas, so it is taken as level with them, which narrows the chemical potentials' range or fixes them.", "No run was made at a negative charge, since the search stops where PBEsol shows no level of the defect's own for more electrons, so such a state isn't ruled out."]}, "run_times": {"this_property": ["Our DFT code, r²SCAN single point, 2 runs (8 atoms): 8 s (45 k-points) and 16 s (180 k-points) on 4 vCPUs (AMD EPYC).", "Our DFT code, r²SCAN single point with band energies (8 atoms, 5×5×5 k-mesh, bands at 172 k-points): 20 s on 16 vCPUs (AMD EPYC).", "Our DFT code, r²SCAN single point with band energies, 2 runs (8 atoms, 5×5×5 k-mesh): 13 s (bands at 10 k-points) and 15 s (bands at 15 k-points) on 4 vCPUs (AMD EPYC).", "Our DFT code, HSE06 single point with band energies, 2 runs (8 atoms, 75 k-points): 96 s (bands at 5 k-points) and 2.2 min (bands at 3 k-points) on 16 vCPUs.", "Our DFT code, HSE06 single point (8 atoms, 75 k-points): 1.9 min on 16 vCPUs (Intel Xeon).", "Our DFT code, r²SCAN single point with band energies (8 atoms, 100 k-points, bands at 4 k-points): 23 s on 4 vCPUs (Intel Xeon 6975P-C).", "Our DFT code, r²SCAN DFPT permittivity and Born charges with their ground state (8 atoms, 45 k-points): 7.6 min on 4 vCPUs (AMD EPYC 9R45).", "Our DFT code, r²SCAN DFPT Γ-point phonons with their ground state (8 atoms, 45 k-points): 41 min on 4 vCPUs (Intel Xeon 6975P-C).", "pydefect, finite-size charge corrections, 4 runs: 2 to 3 s each on 4 vCPUs (Intel Xeon), summing to 10 s.", "Its runs, timed or not, include those on the perfect crystal, and any on an element, but not those behind its hull of competing phases."]}}